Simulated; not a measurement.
{"formula": "C15H14O2", "space_group": "P-1", "property": "band gap", "method": {"name": "HSE06, without phonons or spin–orbit coupling, but for the values that name the coupling", "program": "dft", "known_error": ""}, "notes": ["Coordinates of k are in the reciprocal axes of the conventional cell."], "structure": {"cell": {"a": 7.17, "b": 7.167, "c": 10.8, "alpha": 88.21, "beta": 88.1, "gamma": 82.3}, "sites": [["C", "2i", 0.0645, 0.0978, 0.1924], ["C", "2i", 0.0592, 0.1954, 0.0783], ["C", "2i", 0.0891, 0.8845, 0.7252], ["C", "2i", 0.1085, 0.693, 0.9532], ["C", "2i", 0.0876, 0.6137, 0.3008], ["C", "2i", 0.2293, 0.179, -0.0069], ["C", "2i", 0.2558, 0.7713, 0.7573], ["C", "2i", 0.2647, 0.6789, 0.8732], ["C", "2i", 0.2559, 0.6736, 0.3592], ["C", "2i", 0.2617, 0.6927, 0.4859], ["C", "2i", 0.4211, 0.7408, 0.5435], ["C", "2i", 0.4285, 0.7569, 0.6773], ["C", "2i", 0.4144, 0.7106, 0.2873], ["C", "2i", 0.4174, 0.2335, 0.531], ["C", "2i", 0.4255, 0.2432, 0.6597], ["H", "2i", -0.0218, 0.5942, 0.3706], ["H", "2i", 0.0274, 0.7198, 0.2331], ["H", "2i", 0.0813, 0.9622, 0.6372], ["H", "2i", 0.1158, 0.6152, 0.041], ["H", "2i", 0.1251, 0.4815, 0.2523], ["H", "2i", 0.1408, 0.6654, 0.5431], ["H", "2i", 0.193, 0.0097, 0.218], ["H", "2i", 0.2201, 0.2951, 0.9248], ["H", "2i", 0.2434, 0.0474, 0.9428], ["H", "2i", 0.279, 0.2101, 0.3902], ["H", "2i", 0.3035, 0.2172, 0.7161], ["H", "2i", 0.3567, 0.1784, 0.046], ["H", "2i", 0.3952, 0.5939, 0.8986], ["H", "2i", 0.4121, 0.7006, 0.1871], ["O", "2i", 0.2569, 0.199, 0.4818], ["O", "2i", 0.4181, 0.2404, 0.2721]], "relaxed_in": "r²SCAN+rVV10", "starting_structure": "a measured one from the Crystallography Open Database"}, "values": {"band_gap_eV": 3.26, "gap_type": "direct", "valence_top_at": "zone-boundary point k = (0, 0.5, 0.5)", "conduction_bottom_at": "zone-boundary point k = (0, 0.5, 0.5)", "least_direct_gap_eV": 3.26, "band_gap_with_spin_orbit_eV": 3.27}, "ground_state": {"method": "r²SCAN+rVV10", "program": "dft", "energy_above_hull_meV_per_atom": 152, "band_gap_eV": 2.54, "magnetic_order": "none"}, "notes_on_the_results": {"notes": ["The valence bands are as high at the zone-boundary point k = (0.5, 0.5, 0.5), to within 0.01 eV.", "The gap with spin–orbit coupling is HSE06's, plus the 0.01 eV that the coupling adds to the gap in r²SCAN on this structure.", "The remaining notes are on the crystal's structure and ground state.", "Its volume ends 9% smaller than in the measured structure from which it began. The calculation leaves out thermal and zero-point expansion."]}, "run_times": {"this_property": ["HSE06 single point with band energies (62 atoms, 24 k-points, bands at 7 k-points): 54 s on 32 vCPUs (Intel Xeon).", "r²SCAN single point, 2 runs (62 atoms): 18 s (80 k-points) and 20 s (24 k-points) on 16 vCPUs (Intel Xeon).", "r²SCAN single point with band energies, 3 runs (62 atoms, 24 k-points): from 8 s (bands at 15 k-points) to 57 s (bands at 89 k-points) on 16 vCPUs, summing to 84 s.", "r²SCAN+SOC single point with band energies (62 atoms, 24 k-points, with a search for the band edges over many further k-points): 21 s on 16 vCPUs (AMD EPYC).", "Together these used 67 vCPU-minutes.", "Of these, the runs added for a study of the band edges with spin–orbit coupling (methods run: r²SCAN, r²SCAN+SOC) used 38 vCPU-minutes.", "A calculation may also rest on runs that weren't added for it."]}}